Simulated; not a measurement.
{"series": "MoI4* + H* → MoI3* + HI* on Mo₃Si(110)", "what_changes": "the layer that covers the face", "about": "These values are gathered from the members' own records, and the series may have further members that aren't given here. A pair of members is compared in the methods that have both. The methods disagree on it if two put it in opposite orders, each by more than any stated margin, and it's otherwise too close to tell if one is within that margin. Signs are counted likewise. A percentage is null where the mean size is within the margin. Agreement between methods doesn't show that they're right.", "quantities": [{"quantity": "the top above the reactants, in eV", "methods_and_checks": ["Plane-wave PAW DFT. rev-vdW-DF2 made the structures and vibrations, from starts that learned potentials proposed, and r²SCAN+rVV10, optB88-vdW and RPBE are single points on those structures. optB88-vdW is close kin to rev-vdW-DF2, so their agreement shows little. RPBE has no dispersion, so it binds large fragments too weakly, to the slab and to each other. A star marks what is adsorbed. Energies are electronic, with no zero-point energy unless they say so. PET-MAD ran with D3 dispersion. A covered cell keeps its whole layer, and no barrier to getting through that is counted. Against 15 barriers of small molecules on Ru, Rh, Ir and NiAl, derived from measurements (three are those of functionals that match molecular beams, one of them RPBE), the mean absolute error was 0.41 eV (46% of the mean size) in rev-vdW-DF2, 0.50 (55%) in r²SCAN+rVV10, 0.35 (39%) in optB88-vdW and 0.16 (18%) in RPBE. On average rev-vdW-DF2 put the 7 from the gas 0.56 eV (77%) too low, the 5 splittings on the surface 0.29 eV (31%) too low and the 3 recombinations 0.28 eV (22%) too high. In rev-vdW-DF2, 29 differences between them of over 0.2 eV (0.87 on average) were 58% off, and 86% had the right sign. So rev-vdW-DF2 missed our pass mark (0.2 eV and 25%, with differences under 50% off and 85% right in sign). RPBE met it. Trends between faces are barely tested. No measured case had a halogen, a precursor or a large ligand, or was on Mo or a silicide. That check is of clean faces. Among spectators only two values were checked, water's binding among O on Ru and CO's barrier to burning among O on Rh (with 0.44 of a layer, against the measured 0.5), and the mean absolute error was 0.18 eV (20% of the mean size) in rev-vdW-DF2, 0.33 (37%) in r²SCAN+rVV10, 0.18 (21%) in optB88-vdW and 0.27 (30%) in RPBE. These are too few for a pass."], "members": [{"member": "none", "rev-vdW-DF2": 1.56, "r²SCAN+rVV10": 1.67, "optB88-vdW": 1.46, "RPBE": 1.23}, {"member": "H*, 20 in the cell, or 14.8 a nm²", "note": "On the lowest proposed path DFT couldn't converge this step's saddle, so the barrier is only an estimate, which may be too high or too low. Its own record lists doubts. ", "rev-vdW-DF2": 1.51, "r²SCAN+rVV10": 1.63, "optB88-vdW": 1.46, "RPBE": 1.34}], "agreement": {"margin": 0.05, "all methods but RPBE": {"on_each_member's_sign": {"agree": 2, "disagree": 0}, "on_each_pair's_order": {"agree": 0, "disagree": 0, "too_close_to_tell": 1}}, "all methods": {"on_each_member's_sign": {"agree": 2, "disagree": 0}, "on_each_pair's_order": {"agree": 0, "disagree": 0, "too_close_to_tell": 1}}, "r²SCAN+rVV10 against rev-vdW-DF2": {"on_each_member's_sign": {"agree": 2, "disagree": 0}, "on_each_pair's_order": {"agree": 0, "disagree": 0, "too_close_to_tell": 1}, "mean_difference": 0.115, "mean_absolute_difference_as_percent_of_the_mean_size": 7.5, "mean_absolute_difference_in_changes_between_members_as_percent_of_their_mean_size": 20.0}, "optB88-vdW against rev-vdW-DF2": {"on_each_member's_sign": {"agree": 2, "disagree": 0}, "on_each_pair's_order": {"agree": 0, "disagree": 0, "too_close_to_tell": 1}, "mean_difference": -0.075, "mean_absolute_difference_as_percent_of_the_mean_size": 4.9, "mean_absolute_difference_in_changes_between_members_as_percent_of_their_mean_size": 100.0}, "RPBE against rev-vdW-DF2": {"on_each_member's_sign": {"agree": 2, "disagree": 0}, "on_each_pair's_order": {"agree": 0, "disagree": 0, "too_close_to_tell": 1}, "mean_difference": -0.25, "mean_absolute_difference_as_percent_of_the_mean_size": 16.3, "mean_absolute_difference_in_changes_between_members_as_percent_of_their_mean_size": 320.0}}}]}